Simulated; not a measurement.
{"formula": "SrPtSbO6", "space_group": "P312", "property": "surface energy and work function", "of": {"face": "(1 0 -1 0)", "terminations": ["SrO2, with Pt at 1.51 Å beneath it as cut", "Sb, with 2 O at 0.17 Å beneath it as cut"]}, "method": {"name": "r²SCAN on a slab", "program": "dft", "known_error": "In our r²SCAN tests on four faces of Fe and Ni, work functions were 0.25 to 1.0 eV too low, and Fe's mean surface energy matched measurement; other magnets' are untested."}, "notes": ["The slab was started in the crystal's magnetic order, and no other was tried at the face.", "The surface stress is rough: in our test on one face of a metal, it went from 0.8 to 1.9 N/m with the mesh and the thickness.", "The cut breaks 7.0 Sb–O (2.00 Å) and 7.0 Sr–O (2.53 Å) bonds per nm², for the two new faces together.", "The slab's two sides differ, so its energy and stress are their means, and any pair of numbers is in the order of the terminations.", "The slab is bare and stoichiometric. A learned potential (PET-OMat) chose its cut and starting positions, from which r²SCAN relaxed it, with its middle held. A reconstruction may have been missed, and no other thickness was tried.", "The values leave out spin–orbit coupling.", "The remaining notes are on the crystal's structure and ground state.", "Without a U, r²SCAN can turn an insulating oxide or halide with moments into a metal.", "r²SCAN can give a metal moments that are too large, or that the real one lacks, and can choose the wrong order."], "caution": "The crystal's structure or ground state is in some doubt; see the notes after the results.", "structure": {"cell": {"a": 5.263, "c": 5.395}, "sites": [["Sr", "1a", 0, 0, 0], ["Pt", "1d", "1/3", "2/3", 0.5], ["Sb", "1f", "2/3", "1/3", 0.5], ["O", "6l", 0.0024, 0.3713, 0.2982]], "relaxed_in": "r²SCAN", "starting_structure": "a calculated one from the Alexandria database", "slab": {"atoms": 27, "thickness_A": 13.7, "surface_cell": {"a": 5.26, "b": 5.39, "gamma": 90.0}}}, "values": {"mean_surface_energy_J_per_m2": 1.34, "work_function_eV": [4.37, 5.93], "mean_tensile_surface_stress_averaged_over_directions_N_per_m": -0.5, "outer_atoms_move_out_from_slab_middle_A": [{"Sr": -0.31, "O": -0.12}, {"Sb": -0.34}]}, "ground_state": {"method": "r²SCAN", "program": "dft", "energy_above_hull_meV_per_atom": 51, "magnetic_order": "ferromagnetic"}, "notes_on_the_results": {"notes": ["Another cut of this face gives 1.3 J/m², as the mean of its two sides.", "The remaining notes are on the crystal's structure and ground state.", "The Pt ions lie on a symmetry axis and, by a rough count from the net moment, may have their d level partly filled. Uniform strains that split it led to no clearly lower state, but no run started from a Jahn–Teller distortion that alternates from ion to ion. So r²SCAN could have missed a gap that needs such a distortion, or an order of the orbitals or charges."]}, "run_times": {"this_property": ["The learned potential PET-OMat, first guess at the structure, which DFT may not use (9 atoms): 10 s on 4 vCPUs (AMD EPYC).", "The learned potential PET-OMat, screening and relaxations of candidate slabs, 3 runs (at most 96 atoms): from 97 s (1 face) to 6.6 min (12 faces) on 16 vCPUs (AMD EPYC), summing to 10 min.", "r²SCAN relaxation in a fixed cell, 4 runs (spin-polarised, cell with vacuum): from 72 s (36 atoms, 28 k-points, 7 steps) to 3.6 min (27 atoms, 35 k-points, 6 steps) on 16 vCPUs, summing to 9.2 min.", "r²SCAN single point, 8 runs (spin-polarised): from 2.0 min (18 atoms, 990 k-points) to 4.6 min (27 atoms, 88 k-points, cell with vacuum) on 16 vCPUs, summing to 24 min.", "r²SCAN single point with band energies (36 atoms, 66 k-points, bands at 18 k-points, spin-polarised, cell with vacuum): 2.4 min on 16 vCPUs (AMD EPYC).", "Together these used 12 vCPU-hours.", "These runs were for 4 cuts of its faces together."]}}